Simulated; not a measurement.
{"formula": "Na3SbS4", "space_group": "P-42_1c", "property": "electric field gradients and quadrupole couplings", "method": {"name": "r²SCAN", "program": "dft", "known_error": "In our tests on 74 crystals, 83 quadrupole couplings of various elements lay typically 10% from the measured ones, and within 25% four times in five, though small ones can be far off."}, "notes": ["The gradients are for atoms at rest. Vzz is the tensor's principal value of largest size. A coupling is the size of eQVzz/h, for the isotope's tabulated quadrupole moment Q (Stone, IAEA, INDC(NDS)-0833, 2021). A site's number counts its element's sites in the structure's order.", "Spin–orbit coupling is left out, which can move the gradients at and beside Sb. In our tests it moved some heavy elements' by next to nothing, and Bi's in Bi₂Se₃ by over half.", "The remaining notes are on the crystal's structure and ground state.", "The gap in r²SCAN is typically 20 to 30% too narrow, by our tests."], "values": {"sites": {"Na1": {"Vzz_1e21_V_per_m2": -0.59, "asymmetry": 0.0, "isotope": "23Na", "quadrupole_coupling_size_MHz": 1.49, "highest_NQR_line_MHz": 0.743}, "Na2": {"Vzz_1e21_V_per_m2": -0.58, "asymmetry": 0.32, "isotope": "23Na", "quadrupole_coupling_size_MHz": 1.47, "highest_NQR_line_MHz": 0.745}, "Sb": {"Vzz_1e21_V_per_m2": 0.7, "asymmetry": 0.0, "Vzz_axis": "along c", "isotope": "121Sb", "quadrupole_coupling_size_MHz": 9.21, "highest_NQR_line_MHz": 2.76}, "S": {"Vzz_1e21_V_per_m2": 19.3, "asymmetry": 0.08, "isotope": "33S", "quadrupole_coupling_size_MHz": 32.3, "highest_NQR_line_MHz": 16.2}}}, "structure": {"cell": {"a": 7.133, "c": 7.34}, "sites": [["Na", "2a", 0, 0, 0], ["Na", "4d", 0, 0.5, 0.0783], ["Sb", "2b", 0, 0, 0.5], ["S", "8e", 0.1702, 0.2104, 0.3191]], "relaxed_in": "r²SCAN", "starting_structure": "a measured one from the Crystallography Open Database"}, "ground_state": {"method": "r²SCAN", "program": "dft", "energy_above_hull_meV_per_atom": 0, "magnetic_order": "none"}, "notes_on_the_results": {"notes": ["By Löwdin's projections, Sb's p orbital along the axis of Vzz holds 0.84 electrons, and the two across it 0.84 each on average. These counts move charge from anions to cations, so they compare only between sites with like neighbours, and to about 0.03 electron. In our tests an imbalance of under 0.2 electron followed the gradient poorly."]}, "run_times": {"this_property": ["r²SCAN single point with electric field gradients (16 atoms, 96 k-points): 16 s on 4 vCPUs (AMD EPYC).", "r²SCAN single point (16 atoms, 96 k-points): 29 s on 4 vCPUs (AMD EPYC).", "Together these used 3.0 vCPU-minutes."]}}